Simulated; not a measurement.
{"formula": "MnFeCoGa", "space_group": "F-43m", "property": "optical response and colour of a metal", "method": {"name": "r²SCAN", "program": "dft", "known_error": "In our tests on 21 metals, its reflectance near 633 nm missed the measured one by 4 percentage points in the median, but by 19 to 28 in copper, TiN and AuAl₂, and in an earlier test by 38 in VN."}, "notes": ["The spectrum is that of independent particles, without local fields or spin–orbit coupling. The free electrons' damping isn't calculated, but taken as 0.1 eV. The transitions between bands are smeared by 0.1 eV, and their lifetimes, which would smooth peaks and dips, are left out.", "A reflectance is a flat surface's at normal incidence, and the colour is that of its mirror reflection in daylight. They and ε are means over polarisations. The film is free-standing and has that mean ε, and the sunlight is AM1.5G. The sphere is far smaller than the wavelength, and a value for a range is a mean over photon energy. The dip is the lowest clear local minimum from 390 to 750 nm, and its place is only rough.", "These are the figures of the magnetic order that is given, and can change much with that order. The plasma energy and colour can be far off if the moments are false. Its magnetic order, with its orbitals, has less symmetry than the structure, and so adds to any difference between polarisations. Domains, or warmth, would average that part out.", "The lowest plasmon is taken as the first energy at which ε₁ rises through zero with an ε₂ under 2, or under 5 if that zero is sharp. The strongest peak of energy loss can lie far higher. Over 8 eV ε₁ often grazes zero, so the plasmon can be many eV wide, and another zero could have counted. Its energy hasn't been tested against measurement.", "The remaining notes are on the crystal's structure and ground state.", "r²SCAN puts the magnetic metals Cr, Fe and Co too low in energy beside many of their compounds, so one that has been made can seem unstable, most of all where that element is among its competing phases.", "r²SCAN can give a metal moments that are too large, or that the real one lacks, and can choose the wrong order."], "caution": "The crystal's structure or ground state is in some doubt; see the notes after the results.", "values": {"unscreened_plasma_energy_of_free_electrons_eV": 2.09, "lowest_plasmon_eV": 15.78, "interband_onset_eV": null, "reflectance_percent": {"450 nm": 48, "550 nm": 58, "633 nm": 54, "650 nm": 54}, "permittivity_at_633_nm": {"ε1": 6.6, "ε2": 25}, "dip_in_reflectance": {"wavelength_nm": 450, "reflectance_percent": 48}, "interband_ε2": {"0.5 eV": 76, "0.75 eV": 42, "1 eV": 32, "1.25 eV": 29, "1.5 eV": 27, "2 eV": 26, "3 eV": 20, "5 eV": 7.9}, "colour_CIELAB": {"L*": 80, "a*": -4, "b*": 6, "C*": 7}, "sunlight_absorbed_by_an_opaque_piece_percent": 44, "daylight_through_a_10_nm_film_percent": 17, "width_of_hyperbolic_range_eV": null, "absorption_of_a_small_sphere_in_water_um2_per_um3": {"400 to 700 nm": 12, "700 to 1350 nm": 4.1}, "mean_interband_ε2_from_800_to_2500_nm": 37}, "structure": {"cell": {"a": 5.79}, "sites": [["Mn", "4a", 0, 0, 0], ["Fe", "4c", 0.25, 0.25, 0.25], ["Co", "4d", 0.75, 0.75, 0.75], ["Ga", "4b", 0.5, 0.5, 0.5]], "relaxed_in": "r²SCAN", "starting_structure": "a calculated one from the Materials Project"}, "ground_state": {"method": "r²SCAN", "program": "dft", "energy_above_hull_meV_per_atom": 161, "magnetic_order": "antiferromagnetic", "kind_of_order_is_decided_in_this_method": false}, "notes_on_the_results": {"notes": ["The free electrons' plasma energy is 2.09 eV (2.2 at 55° from c, 2.0 at 41° from a and 2.0 at 36° from c). The mean ε₁ first rises through zero at 0.18 eV, but with an ε₂ of 127 that is too damped to count as a plasmon. The lowest zero that is sharp, or has little loss, is the plasmon at 15.78 eV.", "The mean ε₂ of the transitions between bands is already over 1 at 0.3 eV, the lowest energy that is looked at, so no onset is given. A clear window, in which it stays under 1 just above the plasmon, is looked for only where the plasmon lies under 5 eV.", "At 633 nm, depending on the polarisation, the reflectance runs from 53 to 56%, a contrast of 3 points.", "The absorption of a small sphere of it in water has no strong, clear peak between 0.5 and 5 eV, but rises to 65 μm² per μm³ by 5 eV. The sphere's plasmon needs ε₁ near −3.5 and a small ε₂.", "From 2.80 eV to 3.02 eV, ε₁ is negative for one polarisation and positive for another, and that is the widest of several such stretches. But to count as hyperbolic it has to be larger in size than ε₂ in both, and no such range is 0.05 eV wide. Within that stretch it comes nearest at 2.98 eV, where ε is −1.5 + 22i at 55° from c and 1.3 + 18i at 35° from a.", "The order of its spins splits polarisations that the structure makes alike, so its contrast between polarisations and any hyperbolic range may owe something to that order, and aren't given as values.", "The remaining notes are on the crystal's structure and ground state.", "The magnetic order is undecided, since the lowest states are too close to rank with confidence.", "The pattern of the opposed spins is in doubt, since the order that was lowest in rougher runs seems to lack a change of structure by which the ground state gained.", "In its magnetic order, a distortion shifts atoms by up to 0.05 Å, which is averaged out in the structure that is given."]}, "run_times": {"this_property": ["r²SCAN single point with independent-particle optics (8 atoms, 2,048 k-points, 124 bands, k·p interpolation between the k-points, spin-polarised): 1.7 min on 16 vCPUs (AMD EPYC)."]}}